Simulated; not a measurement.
{"formula": "TiIrZn", "space_group": "Cmcm", "property": "optical response and colour of a metal", "method": {"name": "r²SCAN", "program": "dft", "known_error": "In our tests on 21 metals, its reflectance near 633 nm missed the measured one by 4 percentage points in the median, but by 19 to 28 in copper, TiN and AuAl₂, and in an earlier test by 38 in VN."}, "notes": ["The spectrum is that of independent particles, without local fields or spin–orbit coupling. The free electrons' damping isn't calculated, but taken as 0.1 eV. The transitions between bands are smeared by 0.1 eV, and their lifetimes, which would smooth peaks and dips, are left out.", "A reflectance is a flat surface's at normal incidence, and the colour is that of its mirror reflection in daylight. They and ε are means over polarisations. The film is free-standing and has that mean ε, and the sunlight is AM1.5G. The sphere is far smaller than the wavelength, and a value for a range is a mean over photon energy. The dip is the lowest clear local minimum from 390 to 750 nm, and its place is only rough.", "The lowest plasmon is taken as the first energy at which ε₁ rises through zero with an ε₂ under 2, or under 5 if that zero is sharp. The strongest peak of energy loss can lie far higher. Over 8 eV ε₁ often grazes zero, so the plasmon can be many eV wide, and another zero could have counted. Its energy hasn't been tested against measurement."], "structure": {"cell": {"a": 4.174, "b": 8.669, "c": 5.001}, "sites": [["Ti", "4c", 0, 0.2841, 0.25], ["Ir", "4c", 0, 0.6058, 0.25], ["Zn", "4a", 0, 0, 0]], "relaxed_in": "r²SCAN", "starting_structure": "a calculated one from the Alexandria database"}, "values": {"unscreened_plasma_energy_of_free_electrons_eV": 4.83, "least_unscreened_plasma_energy_over_polarisations_eV": 3.14, "polarisation_of_plasmon_and_onset": "along a", "lowest_plasmon_eV": 14.16, "interband_onset_eV": null, "reflectance_percent": {"450 nm": 49, "550 nm": 47, "633 nm": 47, "650 nm": 47}, "permittivity_at_633_nm": {"ε1": 7.5, "ε2": 18}, "dip_in_reflectance": {"wavelength_nm": 570, "reflectance_percent": 46}, "interband_ε2": {"0.5 eV": 17, "0.75 eV": 29, "1 eV": 25, "1.25 eV": 18, "1.5 eV": 17, "2 eV": 18, "3 eV": 20, "5 eV": 11}, "colour_CIELAB": {"L*": 74, "a*": 0, "b*": -2, "C*": 2}, "sunlight_absorbed_by_an_opaque_piece_percent": 47, "daylight_through_a_10_nm_film_percent": 24, "width_of_hyperbolic_range_eV": 0.0, "absorption_of_a_small_sphere_in_water_um2_per_um3": {"400 to 700 nm": 11, "700 to 1350 nm": 6.1}, "mean_interband_ε2_from_800_to_2500_nm": 22}, "ground_state": {"method": "r²SCAN", "program": "dft", "energy_above_hull_meV_per_atom": 14, "magnetic_order": "none"}, "notes_on_the_results": {"notes": ["The free electrons' plasma energy is 4.83 eV (6.1 along a, 3.1 along b and 4.8 along c). The plasmon is given for light polarised along a, where the crystal conducts best. That polarisation's ε₁ first rises through zero at 1.57 eV, but with an ε₂ of 13 that is too damped to count as a plasmon. The lowest zero that is sharp, or has little loss, is the plasmon at 14.16 eV.", "Up to 8 eV, the mean ε₂ of the transitions between bands has local peaks of 32 at 0.8 eV and 21 at 2.9 eV. For light polarised along a, the ε₂ of the transitions between bands is already over 1 at 0.3 eV, the lowest energy that is looked at, so no onset is given. A clear window, in which it stays under 1 just above the plasmon, is looked for only where the plasmon lies under 5 eV.", "At 633 nm, depending on the polarisation, it reflects 47% along a, 52% along b and 44% along c, a contrast of 8 points.", "The absorption of a small sphere of it in water has no strong, clear peak between 0.5 and 5 eV, but rises to 49 μm² per μm³ by 5 eV. The sphere's plasmon needs ε₁ near −3.5 and a small ε₂.", "From 0.45 eV to 1.56 eV, ε₁ is negative for one polarisation and positive for another, and that is the widest of several such stretches. But to count as hyperbolic it has to be larger in size than ε₂ in both, and no such range is 0.05 eV wide. Within that stretch it comes nearest at 1.30 eV, where ε is −11 + 16i along a, 13 + 19i along b and 2.3 + 19i along c.", "The remaining notes are on the crystal's structure and ground state.", "The crystal lies 14 meV per atom above another structure of this formula, one from OQMD in space group P-3m1."]}, "run_times": {"this_property": ["r²SCAN single point with independent-particle optics (6 atoms, 672 k-points, 336-point k-mesh for the optics, 91 bands, k·p interpolation between the k-points): 57 s on 4 vCPUs (Intel Xeon)."]}}